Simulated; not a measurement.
{"formula": "CsTeF6", "space_group": "R-3m", "property": "relaxed structure and formation energy", "method": {"name": "r²SCAN", "program": "our DFT code", "known_error": "On oxides and halides in our tests, it missed measured formation enthalpies by 0.07 eV per atom and volumes by 1% on average. Its competing phases and elements may have used any of our builds. Put on one zero, their energies agreed within 0.13 meV per atom in nine of ten, but about one magnetic run in fifty ended in another state."}, "notes": ["A learned potential took the relaxation's first steps, and DFT finished it. No distortion of lower symmetry was looked for, except any that an order of spins or orbitals brings, so the crystal may be unstable against one.", "The values with spin–orbit coupling rest on a further run, with no atom moved and the spins started along c. All the others leave it out. In our tests on six compounds, our DFT code and VASP differed by 0.01 eV per atom on average in the coupling's effect on the formation energy.", "The formation energy is relative to bcc Cs, trigonal Te and F₂ molecules.", "Our list of phases has no other structure of this formula, so none was compared.", "Its gap is called direct or indirect in the zone of the magnetic cell, which is twice as large as the crystal's primitive cell and folds its bands.", "r²SCAN can choose the wrong magnetic order, or give one to a crystal that really has none."], "caution": "Some of these results are doubtful; see the notes after them.", "structure": {"cell": {"a": 8.132, "c": 8.183}, "sites": [["Cs", "3a", 0, 0, 0], ["Te", "3b", 0, 0, 0.5], ["F", "18h", 0.1121, 0.8879, 0.6419]], "relaxed_in": "r²SCAN", "before_relaxation": {"source": "a calculated one from the Alexandria database", "space_group": "R-3m", "cell": {"a": 8.268, "c": 8.379}, "sites": [["Cs", "3a", 0, 0, 0], ["Te", "3b", 0, 0, 0.5], ["F", "18h", 0.1116, 0.8884, 0.64]]}}, "values": {"formation_energy_eV_per_atom": -2.403, "energy_above_hull_meV_per_atom": 70, "cohesive_energy_eV_per_atom": 3.43, "band_gap_eV": 0.68, "gap_is_direct": false, "least_direct_gap_eV": 0.84, "density_g_per_cm3": 3.98, "volume_Å3_per_atom": 19.53, "magnetic_order": "antiferromagnetic", "kind_of_order_is_decided_in_this_method": true, "net_moment_μB_per_formula_unit": 0.0, "formation_energy_with_spin_orbit_eV_per_atom": -2.392, "band_gap_with_spin_orbit_eV": 0.68, "dimensions_of_bonding": 3, "is_polar": false, "nearest_neighbours_Å": {"Te–F": 1.96, "Cs–F": 3.12}, "neighbours": {"Cs": "12 F (6 at 3.12 and 6 at 3.33 Å)", "Te": "6 F at 1.96 Å [TeF₆ octahedron]", "F": "1 Te at 1.96 Å and 2 Cs at 3.12 and 3.33 Å"}, "lowest_mixture_of_other_formulas": [{"formula": "CsTeF7", "space_group": "Pa-3", "share_of_atoms": 0.562, "formation_energy_eV_per_atom": -2.384, "structure_is_by_analogy": true}, {"formula": "CsTeF5", "space_group": "Pnma", "share_of_atoms": 0.438, "formation_energy_eV_per_atom": -2.588, "structure_is_from": "the Materials Project"}], "energy_above_that_mixture_meV_per_atom": 70}, "notes_on_the_results": {"notes": ["The hull is built from a list of measured and predicted phases of these elements, in the same method. Most of those were relaxed by a learned potential and then loosely by DFT, which in a few left the potential's cell as it was. Unlike the crystal, the competing phases and elements weren't searched for opposed orders of spins that no one atom holds, which could lower some of them.", "The relaxed crystal is itself among the listed phases, one from Alexandria.", "Each spin is spread over several atoms or lies between them. The spin density's absolute value adds up to 1.09 μB per formula unit, and the moments within atomic spheres, without their signs, to 0.83. The state that counts as parallel spins has a net moment of 1.00 μB per formula unit.", "Where a spin is spread over several atoms, as here, the gap in r²SCAN was typically about half of HSE06's in our tests.", "By the formula's charges, its Te has a partly filled s shell, so in the real crystal those ions may split into two valences, and have no moments. In our tests the lowest forms of BaBiO₃, SrBiO₃ and BiO₂ had two Bi sites and no moments."]}, "run_times": {"relaxation_and_ground_state": ["The learned potential PET-MAD, first guess at the structure, which DFT may not use (8 atoms): 10 s on 4 vCPUs (AMD EPYC).", "Our DFT code, r²SCAN single point, 9 runs: from 6 s (8 atoms, 108 k-points, light settings) to 23 s (8 atoms, 7×7×7 k-mesh, spin-polarised) on 4 vCPUs (Intel Xeon), summing to 1.8 min.", "Our DFT code, r²SCAN single point, 2 runs (spin-polarised, light settings): 5 s (16 atoms, 64 k-points) and 10 s (32 atoms, 25 k-points) on 16 vCPUs.", "Our DFT code, r²SCAN relaxation (8 atoms, 128 k-points, spin-polarised, 6 steps): 14 s on 16 vCPUs (Intel Xeon).", "Our DFT code, r²SCAN single point, 15 runs (spin-polarised): from 4 s (8 atoms, 54 k-points, light settings) to 2.4 min (16 atoms, 250 k-points) on 4 vCPUs (Intel Xeon), summing to 11 min.", "Our DFT code, r²SCAN single point with band energies, 3 runs (16 atoms, spin-polarised): from 11 s (50 k-points, bands at 9 k-points) to 77 s (175 k-points, bands at 70 k-points) on 4 vCPUs, summing to 2.2 min.", "Our DFT code, r²SCAN+SOC single point with band energies (16 atoms, 50 k-points, bands at 9 k-points): 3.2 min on 4 vCPUs (Intel Xeon).", "Together these used 81 vCPU-minutes."]}}